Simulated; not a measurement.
{"material": "amorphous Zr₂Al₂O₇", "defect": "C in place of Al", "method": "These results are calculated by density functional theory, in the hybrid HSE06 unless a key names another functional. The film is modelled by 6 periodic cells, with no surface, which were chosen from 8 for a low energy and a wide gap. First the learned potential PET-MAD-S 1.6 quenched them from the melt at about 60 K/ps, with springs to keep hot anions from pairing. r²SCAN then aged each by keeping whichever of over 100 local disturbances lowered it, and r²SCAN+rVV10 relaxed it to zero stress. Plain r²SCAN then relaxed its atoms once more. Each site is a random Al atom of a cell. The film only relaxes about the defect, and isn't melted or annealed with it, so an impurity that was there during growth may be bonded otherwise. Our plane-wave PAW DFT code relaxed each charge at fixed volume and spin, first in r²SCAN (500 eV) from distorted starts and from the neighbouring charges' structures, and then in HSE06 (450 eV) from the best of those, at Γ. Spin–orbit coupling and zero-point motion are left out. Charged cells have Kumagai and Oba's correction, and vertical levels that of Gake et al., both in our own code, with the film's dielectric constants from perturbation theory in r²SCAN, at Γ in one to three of its cells.", "known_error": "In our tests, mostly on vacancies, H and main-group guests in oxides and nitrides, a site's thermodynamic level in HSE06 moved by 0.05 eV in VASP at the same structures (root mean square), by 0.2 in a cell four times as large, and by 0.2 with 60% more starts, which moved a mean of six sites by 0.1. Most hardly moved, and a few by 1 eV or more. Those starts moved HSE06's vertical levels by 0.4 eV, and formation energies in both HSE06 and r²SCAN by 0.2, apart from two sites in Si₃N₄. Where we compared them, HSE06's gaps of such cells lay from about 1.5 eV under measured ones (SiO₂ and AlN) to about 1 over (Nb₂O₅), so whether a level near an edge is in a real film's gap isn't settled.", "check_against_measurements": "In HSE06, eleven vertical levels in amorphous oxides were 0.9 eV from measured absorption, photoemission and detrapping energies (root mean square), which misses our bar of 0.6, though an absorption also has the attraction that these leave out. The error in a change was 1.2 eV, against 2.1 for predicting none. HSE06's thermodynamic levels in two silicate glasses failed against redox potentials in melts: under 80% of pairs were in order, and changes were worse than predicting none. A melt compensates each charge and these cells don't, and the errors follow the defect's charge, by about 1 eV for each unit.", "definitions": "A level is the Fermi level at which two relaxed charges are equal in energy, whatever barrier lies between them. A vertical level keeps the atoms of its first charge, and has no attraction between electron and hole. Each method's edges are its own highest filled and lowest empty levels of the same cell with nothing added. They can be tail states, and they and the film's own traps can lie on the miscoordinated atoms that a fast quench leaves. U is the level at which a charge gains an electron less that at which it loses one. It is given only at sites where every carrier is on or beside the defect, and the spin on the C changes in both steps with no bond between anions made or broken, so its mean needn't be the difference of the mean levels. A carrier counts as spread if under about half of it lies in a sphere of 15 atoms' volume. So small a cell can't hold a shallow, hydrogen-like state. A state with no unpaired electron is spin-restricted. Each method has its own state of each charge, which is the lowest that it found, except that one with a spread carrier has to be 0.7 eV lower to count, and one with a carrier trapped elsewhere 0.5 eV. Charges that weren't tried can be lower, as the film itself can trap further carriers. A bond is any contact within 0.45 Å of the covalent radii's sum that no third atom bridges at over 80°. Formation energies have the Fermi level at the method's own valence edge, and exchange atoms with graphite and fcc Al. They leave out what the glass itself gained, where undoing the defect shows a gain. If the C held all the change, its formal valence would be the charge plus 3. An atom's spin or share is that in its Voronoi cell.", "charges_tried": ["+1", "0", "−1"], "site": "4 of 6", "place_angstrom": [5.43, 6.5, 3.53], "bonds_of_the_Al_that_was_there_in_r2scan": "O at 1.76, O at 1.76, O at 1.80, O at 1.83 Å", "the_host_cells_atoms_by_number_of_bonds_in_r2scan": {"Al": {"4": 10, "5": 8, "6": 2}, "O": {"2": 2, "3": 54, "4": 13, "5": 1}, "Zr": {"5": 1, "6": 8, "7": 10, "8": 1}}, "structure_before_relaxing_made_from_the_r2scan_host": {"lattice_angstrom": [[10.825, 0.363, -0.146], [0.36, 10.8, 0.11], [-0.147, 0.114, 10.931]], "positions_angstrom": {"Al1": [8.62, 1.6, 8.9], "Al2": [7.58, 10.21, 0.3], "Al3": [9.9, 3.07, 6.56], "Al4": [7.28, 7.01, 9.49], "Al5": [2.55, 7.29, 1.94], "Al6": [4.23, 2.61, 1.33], "Al7": [7.4, 5.77, 1.21], "Al8": [0.47, 0.32, 7.69], "Al9": [0.63, 0.97, 4.49], "Al10": [3.41, 1.1, 4.15], "Al11": [4.3, 4.5, 7.26], "Al12": [2.96, 9.18, 3.81], "Al13": [6.0, 3.12, 3.83], "Al14": [-0.04, 1.85, 0.77], "Al15": [7.26, 8.46, 2.86], "Al16": [5.66, 9.37, 5.38], "Al17": [8.4, 4.58, 8.65], "Al18": [2.14, 2.72, 6.81], "Al19": [8.94, 8.15, 7.1], "O20": [10.21, 2.54, 4.97], "O21": [6.53, 9.32, 1.5], "O22": [3.67, 8.76, 9.24], "O23": [0.43, 10.71, 1.55], "O24": [4.21, 10.71, 0.08], "O25": [4.81, 0.51, 8.17], "O26": [4.79, 2.16, 4.75], "O27": [2.15, 1.82, 5.27], "O28": [8.53, 4.0, 7.0], "O29": [3.69, 6.69, 3.3], "O30": [4.61, 6.11, 6.29], "O31": [0.76, 6.1, 5.64], "O32": [2.18, 10.78, 3.63], "O33": [6.29, 4.76, 0.22], "O34": [-0.23, 4.74, 3.29], "O35": [3.4, 4.2, 1.33], "O36": [8.05, 9.9, 3.7], "O37": [4.32, 10.17, 4.61], "O38": [8.63, 4.89, 4.64], "O39": [10.26, 11.22, 3.91], "O40": [4.17, 5.38, 8.77], "O41": [3.5, 7.03, 0.4], "O42": [6.34, 9.62, 10.0], "O43": [1.32, 6.0, 1.52], "O44": [7.97, 8.26, 8.53], "O45": [9.11, 2.29, 1.45], "O46": [7.23, 1.41, 7.67], "O47": [8.36, 7.0, 5.92], "O48": [5.66, 8.69, 7.03], "O49": [9.15, 9.68, 1.04], "O50": [2.59, 8.17, 5.22], "O51": [3.8, 2.76, 7.63], "O52": [1.46, 5.86, 9.66], "O53": [1.82, 1.6, 0.18], "O54": [6.36, 6.85, 2.08], "O55": [3.65, 8.99, 2.11], "O56": [10.57, 7.65, 7.48], "O57": [10.7, 8.15, 10.39], "O58": [1.82, 1.35, 8.07], "O59": [0.53, 3.49, 7.22], "O60": [8.59, 10.71, 9.57], "O61": [8.31, 6.47, 10.85], "O62": [1.35, 8.34, 2.83], "O63": [5.57, 7.18, 9.95], "O64": [4.28, 2.88, 10.47], "O65": [8.04, 4.44, 2.07], "O66": [5.87, 3.84, 6.74], "O67": [10.41, 8.63, 4.76], "O68": [6.79, 1.08, 0.3], "O69": [8.05, 3.19, 9.64], "O70": [8.78, 9.86, 6.69], "O71": [3.44, 1.49, 2.39], "O72": [2.33, 7.25, 7.62], "O73": [7.53, 2.31, 4.31], "O74": [1.0, 10.54, 6.13], "O75": [5.95, 4.93, 4.22], "O76": [0.12, 3.72, 0.63], "O77": [2.59, 4.58, 6.71], "O78": [10.08, 1.5, 10.01], "O79": [9.78, 1.59, 7.48], "O80": [2.48, 4.45, 4.0], "O81": [8.9, 7.62, 2.83], "O82": [6.11, 8.03, 4.27], "O83": [0.55, 2.24, 2.78], "O84": [1.88, 9.37, 0.04], "O85": [9.94, 5.39, 8.88], "O86": [7.17, 5.76, 8.25], "O87": [0.75, 9.53, 8.53], "O88": [5.77, 2.88, 2.13], "O89": [6.55, 10.82, 5.9], "Zr90": [4.49, 7.41, 8.03], "Zr91": [0.79, 5.48, 7.75], "Zr92": [1.76, 7.99, 9.61], "Zr93": [8.18, 0.37, 4.97], "Zr94": [7.35, 2.85, 0.66], "Zr95": [2.52, 10.81, 1.46], "Zr96": [4.41, 5.19, -0.19], "Zr97": [9.41, 3.4, 3.21], "Zr98": [10.46, 10.26, 10.58], "Zr99": [5.48, 1.82, 6.74], "Zr100": [9.79, 6.57, 4.32], "Zr101": [1.53, 4.06, 2.33], "Zr102": [7.21, 5.27, 6.0], "Zr103": [2.76, 5.99, 5.14], "Zr104": [10.26, 9.55, 2.82], "Zr105": [10.56, 6.12, 10.76], "Zr106": [4.77, 8.91, 11.19], "Zr107": [3.39, 1.39, 9.45], "Zr108": [0.95, 8.51, 6.37], "Zr109": [7.04, 10.16, 8.16], "C110": [5.43, 6.5, 3.53]}}, "gap_in_hse06_ev": 5.17, "gap_in_r2scan_ev": 4.0, "levels": [{"charges": "+1/0", "above_valence_edge_in_hse06_ev": 4.92, "below_conduction_edge_in_hse06_ev": 0.25, "above_valence_edge_in_r2scan_ev": 3.93}, {"charges": "0/−1", "above_valence_edge_in_hse06_ev": 2.67, "below_conduction_edge_in_hse06_ev": 2.5, "above_valence_edge_in_r2scan_ev": 1.92}, {"charges": "+1/−1", "above_valence_edge_in_hse06_ev": 3.8, "below_conduction_edge_in_hse06_ev": 1.38, "above_valence_edge_in_r2scan_ev": 2.93}], "vertical_levels": [{"from_charge": "0", "to_charge": "+1", "above_valence_edge_in_hse06_ev": 0.96, "below_conduction_edge_in_hse06_ev": 4.21}, {"from_charge": "0", "to_charge": "−1", "above_valence_edge_in_hse06_ev": 5.35, "below_conduction_edge_in_hse06_ev": -0.18, "notes_on_hse06": ["Here it lies within the conduction band."]}, {"from_charge": "−1", "to_charge": "0", "above_valence_edge_in_hse06_ev": 0.65, "below_conduction_edge_in_hse06_ev": 4.52}], "u_by_charge_in_hse06_ev": {"0": -2.25}, "states_in_hse06": [{"charge": "+1", "unpaired_electrons": 0, "lowest_of_the_charges_tried_at_fermi_levels": "below 3.80 eV", "formation_energy_in_r2scan_ev": 3.58, "correction_included_in_hse06_ev": -0.02, "bonds_of_the_added_C": "O at 1.24, O at 1.27, O at 1.33 Å", "unpaired_electrons_tried_in_either_method": [0], "starts": {"HSE06": 1, "r²SCAN": 8}, "largest_force_ev_per_angstrom": 0.038, "relaxed_positions_of_atoms_that_moved_over_0.15_angstrom": {"Al5": [2.22, 7.71, 1.47], "Al7": [7.59, 5.83, 1.52], "Al9": [0.7, 0.9, 4.69], "Al13": [6.08, 2.96, 3.79], "Al14": [0.03, 1.99, 0.63], "Al15": [7.24, 8.51, 3.05], "O20": [10.42, 2.68, 4.91], "O21": [6.55, 9.0, 1.51], "O22": [3.55, 8.64, 9.3], "O29": [4.33, 6.33, 3.68], "O30": [4.72, 6.04, 6.43], "O33": [6.46, 4.81, 0.22], "O36": [8.24, 9.91, 3.57], "O39": [10.3, 11.35, 4.0], "O41": [3.66, 6.97, 0.59], "O43": [1.2, 6.2, 1.36], "O47": [8.52, 6.91, 6.05], "O50": [2.62, 8.01, 4.98], "O52": [1.38, 5.99, 9.51], "O54": [5.96, 6.16, 2.29], "O56": [10.71, 7.85, 7.47], "O57": [10.56, 8.23, 10.19], "O62": [1.31, 8.5, 2.8], "O65": [8.03, 4.29, 2.14], "O67": [10.32, 8.55, 4.51], "O68": [6.88, 1.01, 0.53], "O72": [2.38, 7.3, 7.44], "O76": [0.19, 3.85, 0.43], "O80": [2.4, 4.62, 3.91], "O81": [8.36, 7.11, 2.74], "O82": [6.28, 8.2, 4.43], "O83": [0.63, 2.42, 2.49], "O84": [1.85, 9.01, 0.23], "O85": [9.87, 5.51, 8.75], "O87": [0.68, 9.78, 8.79], "Zr92": [1.58, 8.06, 9.33], "Zr96": [4.57, 5.25, -0.06], "Zr101": [1.49, 4.27, 2.19], "Zr103": [2.89, 5.94, 5.19], "Zr104": [10.32, 9.82, 2.74], "Zr105": [10.49, 6.23, 10.63], "Zr108": [0.92, 8.35, 6.04], "C110": [5.39, 5.79, 3.36]}}, {"charge": "0", "unpaired_electrons": 1, "carriers": "on or beside the defect", "formation_energy_in_r2scan_ev": 7.51, "bonds_of_the_added_C": "O at 1.22, O at 1.27 Å", "atoms_with_most_spin": [{"atom": "C110", "spin": 0.64}, {"atom": "O29", "spin": 0.11, "from_the_added_atom_angstrom": 1.2, "bonds": "C at 1.22, Zr at 2.22 Å"}, {"atom": "O54", "spin": 0.1, "from_the_added_atom_angstrom": 1.3, "bonds": "C at 1.27, Al at 1.90, Zr at 2.61 Å"}], "unpaired_electrons_tried_in_either_method": [1], "starts": {"HSE06": 2, "r²SCAN": 17}, "largest_force_ev_per_angstrom": 0.044, "relaxed_positions_of_atoms_that_moved_over_0.15_angstrom": {"Al1": [8.62, 1.65, 8.75], "Al3": [9.77, 3.26, 6.23], "Al5": [2.23, 7.74, 1.45], "Al7": [7.56, 5.84, 1.54], "Al9": [0.76, 0.82, 4.73], "Al11": [4.26, 4.49, 7.45], "Al13": [6.18, 2.94, 3.85], "Al14": [0.06, 2.03, 0.54], "Al15": [7.26, 8.54, 3.02], "O20": [10.54, 2.6, 4.81], "O21": [6.58, 9.05, 1.48], "O28": [8.38, 3.85, 7.1], "O29": [4.1, 6.54, 3.41], "O30": [4.64, 6.03, 6.42], "O33": [6.49, 4.79, 0.27], "O34": [-0.28, 4.83, 3.09], "O36": [8.29, 9.89, 3.57], "O38": [9.04, 4.62, 4.93], "O39": [10.36, 11.25, 4.03], "O40": [4.11, 5.41, 8.94], "O43": [1.22, 6.23, 1.32], "O45": [9.26, 2.38, 1.29], "O47": [8.42, 6.87, 5.95], "O50": [2.61, 8.03, 4.99], "O52": [1.35, 5.99, 9.47], "O53": [1.87, 1.56, 0.03], "O54": [5.81, 6.41, 2.01], "O56": [10.63, 7.78, 7.41], "O57": [10.57, 8.24, 10.17], "O62": [1.33, 8.51, 2.78], "O64": [4.39, 2.75, 10.52], "O65": [8.05, 4.32, 2.22], "O66": [5.82, 3.78, 6.99], "O67": [10.35, 8.49, 4.48], "O68": [6.91, 1.01, 0.58], "O72": [2.35, 7.34, 7.45], "O73": [7.71, 2.12, 4.3], "O74": [1.07, 10.39, 6.21], "O75": [6.27, 4.56, 4.47], "O76": [0.24, 3.88, 0.36], "O78": [10.16, 1.57, 9.8], "O79": [9.68, 1.62, 7.18], "O80": [2.44, 4.61, 3.89], "O81": [8.31, 7.07, 2.8], "O82": [6.18, 8.28, 4.31], "O83": [0.7, 2.47, 2.39], "O84": [1.85, 9.06, 0.21], "O85": [9.82, 5.5, 8.75], "O87": [0.66, 9.75, 8.74], "Zr92": [1.61, 8.06, 9.34], "Zr96": [4.61, 5.32, -0.03], "Zr97": [9.63, 3.34, 3.11], "Zr101": [1.54, 4.31, 2.13], "Zr104": [10.34, 9.8, 2.72], "Zr105": [10.47, 6.25, 10.61], "Zr108": [0.91, 8.35, 6.07], "C110": [5.29, 6.42, 3.17]}}, {"charge": "−1", "unpaired_electrons": 0, "carriers": "on or beside the defect", "lowest_of_the_charges_tried_at_fermi_levels": "above 3.80 eV", "formation_energy_in_r2scan_ev": 9.43, "correction_included_in_hse06_ev": 0.14, "bonds_of_the_added_C": "O at 1.25, O at 1.32, Zr at 2.41 Å", "unpaired_electrons_tried_in_either_method": [0, 2], "starts": {"HSE06": 1, "r²SCAN": 22}, "largest_force_ev_per_angstrom": 0.027, "relaxed_positions_of_atoms_that_moved_over_0.15_angstrom": {"Al1": [8.67, 1.68, 8.77], "Al2": [7.46, 10.16, 0.53], "Al3": [9.8, 3.25, 6.24], "Al5": [2.13, 7.7, 1.4], "Al7": [7.61, 5.86, 1.52], "Al9": [0.73, 0.75, 4.67], "Al10": [3.53, 1.2, 4.19], "Al11": [4.27, 4.52, 7.44], "Al12": [3.25, 9.25, 3.82], "Al13": [6.2, 2.98, 3.84], "Al14": [0.02, 1.97, 0.57], "Al15": [7.07, 8.33, 3.05], "Al16": [5.66, 9.46, 5.55], "O20": [10.51, 2.52, 4.82], "O21": [6.42, 9.11, 1.57], "O28": [8.39, 3.85, 7.08], "O29": [4.19, 6.45, 3.21], "O31": [0.89, 6.13, 5.49], "O33": [6.43, 4.84, 0.33], "O34": [-0.24, 4.76, 3.11], "O35": [3.36, 4.04, 1.21], "O36": [8.15, 9.8, 3.55], "O37": [4.32, 10.29, 4.76], "O38": [9.07, 4.62, 4.93], "O40": [4.14, 5.45, 8.92], "O41": [3.43, 7.1, 0.24], "O43": [1.3, 6.06, 1.25], "O45": [9.21, 2.35, 1.32], "O47": [8.44, 6.87, 5.92], "O48": [5.68, 8.76, 7.17], "O50": [2.65, 7.99, 4.85], "O52": [1.39, 5.96, 9.4], "O54": [6.16, 6.66, 2.3], "O55": [3.52, 8.92, 2.11], "O56": [10.66, 7.76, 7.33], "O57": [10.67, 8.19, 10.21], "O59": [0.47, 3.54, 7.08], "O60": [8.69, 10.76, 9.43], "O62": [0.94, 8.21, 2.58], "O64": [4.41, 2.68, 10.5], "O65": [8.06, 4.33, 2.22], "O66": [5.82, 3.83, 6.99], "O67": [10.3, 8.51, 4.58], "O68": [6.9, 1.04, 0.54], "O72": [2.4, 7.39, 7.44], "O73": [7.73, 2.11, 4.22], "O74": [1.08, 10.37, 6.19], "O75": [6.3, 4.59, 4.46], "O76": [0.2, 3.8, 0.37], "O78": [10.16, 1.55, 9.85], "O79": [9.73, 1.66, 7.23], "O80": [2.51, 4.48, 3.85], "O81": [8.47, 7.13, 2.78], "O82": [6.11, 8.27, 4.45], "O83": [0.67, 2.34, 2.42], "O84": [1.88, 9.12, 0.21], "O85": [9.88, 5.47, 8.7], "O87": [0.7, 9.72, 8.74], "Zr91": [0.79, 5.49, 7.56], "Zr92": [1.71, 8.05, 9.38], "Zr93": [8.17, 0.21, 4.92], "Zr96": [4.52, 5.27, 0.05], "Zr97": [9.59, 3.29, 3.14], "Zr101": [1.52, 4.2, 2.13], "Zr103": [3.03, 5.91, 5.0], "Zr104": [10.19, 9.67, 2.68], "Zr105": [10.53, 6.17, 10.55], "Zr108": [0.98, 8.33, 6.02], "C110": [4.94, 6.19, 2.24]}}]}